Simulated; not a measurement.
{"formula": "CaMgAg4", "space_group": "F-43m", "property": "Bader charges", "method": {"name": "r²SCAN, with Bader's analysis of the density", "program": "our DFT code", "known_error": "In our tests on over 100 crystals, our DFT code's and VASP's mean charges of an element differed by 0.01 e in the median, and by about 0.3 e at most, in perchlorates, where our DFT code's match a calculation with all the electrons."}, "notes": ["A Bader charge is not an oxidation state: in a salt it's usually smaller, and in an alloy it also counts how the atoms share the space.", "Our own script averages the atoms' charges, and gives any maximum of the density on a bond between two like atoms of a non-metal or metalloid to those atoms.", "Electrons between the atoms, as in an electride, count as an atom's unless the density has a maximum there."], "structure": {"cell": {"a": 7.901}, "sites": [["Ca", "4a", 0, 0, 0], ["Mg", "4c", 0.25, 0.25, 0.25], ["Ag", "16e", 0.6246, 0.6246, 0.6246]], "relaxed_in": "r²SCAN", "starting_structure": "a calculated one from the Alexandria database"}, "values": {"mean_charges_e": {"Ca": 1.38, "Mg": 1.29, "Ag": -0.67}, "mean_basin_volumes_Å3": {"Ca": 14.5, "Mg": 10.5, "Ag": 24.6}}, "ground_state": {"method": "r²SCAN", "program": "our DFT code", "energy_above_hull_meV_per_atom": 31, "magnetic_order": "none"}, "run_times": {"this_property": ["Our DFT code, r²SCAN single point with Bader charges (6 atoms, 9×9×9 k-mesh): 12 s on 4 vCPUs (Intel Xeon)."]}}